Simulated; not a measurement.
{"material": "Os(0001) on YPO₄(100) (zircon structure)", "family": "metal films on oxides and halides", "design": {"metal": "Os(0001)", "substrate": "YPO4(100)"}, "interface": "Os(0001) on YPO₄(100) (zircon structure)", "metal_structure": "hcp", "model": "A clean film on a clean face, at 0 K. It is strained to a common cell with at least six of its atoms to a layer, and never to a smaller one or a multiple of that, even where the two lattices match, so it usually meets the face at many different sites. The work of adhesion is the work to part them, or twice the metal's surface energy if that is less. The contact angle follows from it by the Young–Dupré equation.", "method": "r²SCAN+rVV10 with PAW at 450 eV, in the DFT code. The learned potential PET-MAD searched for the face's reconstruction and the film's placing, and DFT relaxed the lowest that it found, with the ceramic's lower half held and the film's outer layers rigid. There is no dipole correction. Each material's crystal and surface energy, and an insulator's band edges, were calculated once beforehand, and aren't among this design's timed runs.", "check_against_measurements": {"summary": "The work of adhesion was compared with published wetting, mostly read at second hand (Harding 1970, Ogino 1973, Li 1992, Gladkikh 2015, and others). Nearly all is of liquid drops, whose works were divided by 0.78, the median ratio of the liquids' measured tensions to the calculated surface energies. On 46 pairs, changes were 0.73 J/m² off, against 0.84 for predicting none, but changes of substrate alone were no better than predicting none, and Fe, Co and Ni on silica came out about 1 J/m² too low. So the least change is supported only for a change of metal. A single contact angle, fitted to all pairs, does better, at 0.60. Pairs that reacted in the laboratory were left out, though some are allowed here, such as Ti on MgO. The angle was not scored, and the height and the barrier are unchecked. Three pairs that were found later, on Y₂O₃ and BaTiO₃, were missed by 0.4 to 0.6 J/m², and leave those figures nearly as they are. Only 16 of the listed crystals were compared, so the rest are unchecked, as are films of Sb, Bi and compounds.", "properties": {"work of adhesion": {"bar": "missed, with an error in a change of 0.73 J/m² where at most 0.45 was allowed, and 73% of signs right where 80% were needed", "least_change_taken_as_resolved": "0.8 J/m²"}}, "failed": {"a work of adhesion's change between two substrates": "an error in a change of 0.68 J/m², against a bar of 0.45 and 0.60 for predicting no change"}}, "known_limit": "The work to part is the strained film's, while the metal's surface energy is the unstrained one. The contact angle, the cap on the work of adhesion and any interface energy therefore mix the two, and may be biased where the strain changes the film's area by over 5%, as it does in this cell. The size of that bias wasn't calculated.", "work_of_adhesion_J_per_m2": 0.87, "work_to_part_J_per_m2": 0.87, "work_to_part_before_sides_relax_J_per_m2": 1.15, "work_to_part_by_PET_MAD_J_per_m2": 0.43, "given_back_as_sides_relax_J_per_m2": {"film": 0.04, "ceramic": 0.24}, "contact_angle_degrees": 140, "metal_surface_energy_J_per_m2": 3.64, "ceramic_surface_energy_mean_of_both_faces_J_per_m2": 0.93, "first_layer_above_highest_ceramic_atom_angstrom": 2.18, "first_layer_to_nearest_ceramic_atom": {"Os–O": {"least_angstrom": 2.18, "mean_angstrom": 2.96, "film_atoms": 14, "film_atoms_near_the_least": 4, "near_means_within_angstrom": 0.35}, "Os–P": {"least_angstrom": 3.42, "mean_angstrom": 3.86, "film_atoms": 14, "film_atoms_near_the_least": 6, "near_means_within_angstrom": 0.35}, "Os–Y": {"least_angstrom": 3.4, "mean_angstrom": 3.78, "film_atoms": 14, "film_atoms_near_the_least": 4, "near_means_within_angstrom": 0.35}}, "in_the_top_angstrom_of_a_cell_of_the_bare_face": "2 O", "area_angstrom2": 82.8, "film_principal_strains": [-0.0379, -0.0481], "angle_as_laid_between_film_shortest_in_plane_bond_and_face_shortest_repeat_degrees": 10.8, "k_mesh": [4, 2, 1], "electron_barrier_with_HSE06_edges_eV": 3.93, "ceramic_HSE06_gap_on_its_mesh_eV": 7.91, "barrier_range_over_the_middle_atoms_eV": 0.13, "barrier_definition": "The bulk's HSE06 conduction edge, lined up on the electrostatic potential at the slab's middle atoms, less the slab's r²SCAN+rVV10 Fermi level. The range is the span of those atoms' line-ups. That span is between single sites of a thin, relaxed slab, and isn't the mean's error. In 173 test designs the innermost atoms alone moved the mean by at most about 0.25 eV.", "bulk_HSE06_and_r2SCAN_edges_seconds_on_16_CPUs": 46, "crystals": ["YPO₄ is indexed in I41/amd, with a = 6.876 Å, c = 6.019 Å, as DFT relaxed it. It started from the Crystallography Open Database's entry 1530427, which PET-MAD relaxed first."], "structure_relaxed_by_PET_MAD": {"cell_angstrom": [[0.0, 6.876, 0.0], [-12.038, 0.0, 0.0], [0.0, 0.0, 29.021]], "elements": ["O", "O", "O", "O", "P", "P", "O", "O", "O", "O", "O", "O", "Y", "Y", "Y", "Y", "P", "P", "O", "O", "O", "O", "O", "O", "O", "O", "O", "O", "P", "P", "O", "O", "O", "O", "O", "O", "Y", "Y", "Y", "Y", "P", "P", "O", "O", "O", "O", "O", "O", "O", "O", "O", "O", "P", "P", "O", "O", "O", "O", "O", "O", "Y", "Y", "Y", "Y", "P", "P", "O", "O", "O", "O", "O", "O", "Os", "Os", "Os", "Os", "Os", "Os", "Os", "Os", "Os", "Os", "Os", "Os", "Os", "Os", "Os", "Os", "Os", "Os", "Os", "Os", "Os", "Os", "Os", "Os", "Os", "Os", "Os", "Os", "Os", "Os", "Os", "Os", "Os", "Os", "Os", "Os", "Os", "Os", "Os", "Os", "Os", "Os", "Os", "Os", "Os", "Os", "Os", "Os", "Os", "Os", "Os", "Os", "Os", "Os", "Os", "Os"], "positions_angstrom": [[-2.498, 3.437, 5.5], [-8.517, 3.437, 5.5], [-2.018, 6.876, 5.5], [-8.037, 6.876, 5.5], [-1.488, 3.439, 6.621], [-7.507, 3.439, 6.621], [-4.031, 1.187, 6.608], [-10.05, 1.187, 6.608], [-0.482, 2.251, 6.607], [-6.501, 2.251, 6.607], [-0.484, 4.627, 6.606], [-6.502, 4.627, 6.606], [-4.421, 3.438, 6.745], [-10.44, 3.438, 6.745], [-6.113, 0.0, 6.743], [-0.094, 0.0, 6.743], [-3.027, 6.876, 6.622], [-9.046, 6.876, 6.622], [-4.032, 5.688, 6.609], [-10.051, 5.688, 6.609], [-2.133, 0.0, 7.91], [-8.152, 0.0, 7.91], [-2.38, 3.438, 7.911], [-8.399, 3.438, 7.911], [-5.48, 6.876, 8.936], [-11.499, 6.876, 8.936], [-5.053, 3.439, 8.935], [-11.072, 3.439, 8.935], [-4.514, 0.0, 10.14], [-10.533, 0.0, 10.14], [-0.959, 4.644, 10.14], [-6.978, 4.644, 10.14], [-3.556, 5.671, 10.14], [-9.574, 5.671, 10.14], [-3.556, 1.206, 10.14], [-9.574, 1.206, 10.14], [-1.505, 0.0, 10.14], [-7.524, 0.0, 10.14], [-3.009, 3.438, 10.14], [-9.028, 3.438, 10.14], [-6.019, 3.438, 10.14], [0.0, 3.438, 10.14], [-0.959, 2.233, 10.14], [-6.978, 2.233, 10.14], [-5.068, 3.448, 11.37], [-11.076, 3.428, 11.358], [-5.476, 6.888, 11.358], [-11.483, 6.87, 11.37], [-2.451, 3.417, 12.392], [-8.444, 3.454, 12.382], [-2.063, 6.905, 12.389], [-8.108, 6.873, 12.383], [-1.441, 3.486, 13.546], [-7.494, 3.404, 13.588], [-3.991, 1.193, 13.613], [-10.066, 1.202, 13.566], [-0.52, 2.254, 13.616], [-6.483, 2.245, 13.552], [-0.452, 4.659, 13.456], [-6.577, 4.636, 13.691], [-4.469, 3.438, 13.638], [-10.49, 3.448, 13.59], [-6.058, 6.88, 13.586], [-0.043, 6.884, 13.632], [-3.071, 6.837, 13.545], [-9.054, 6.921, 13.594], [-4.061, 5.665, 13.457], [-9.969, 5.688, 13.692], [-2.144, -0.181, 14.759], [-8.034, 0.188, 14.737], [-2.362, 3.63, 14.765], [-8.509, 3.261, 14.735], [-10.435, 7.872, 16.974], [-9.557, 5.417, 17.009], [-8.664, 9.855, 16.916], [-12.956, 8.36, 17.012], [-12.086, 5.904, 16.985], [-11.263, 10.33, 16.961], [-15.57, 8.85, 17.018], [-14.683, 6.414, 16.923], [-13.85, 10.795, 16.924], [-18.098, 9.346, 16.967], [-17.271, 6.884, 16.961], [-16.447, 4.44, 16.991], [-19.868, 7.357, 16.914], [-18.975, 4.922, 17.009], [-11.546, 8.846, 19.133], [-10.69, 6.392, 19.133], [-9.826, 10.806, 19.109], [-14.127, 9.349, 19.133], [-13.274, 6.878, 19.118], [-12.415, 4.422, 19.131], [-16.712, 9.828, 19.132], [-15.843, 7.368, 19.126], [-14.978, 4.923, 19.101], [-19.292, 10.315, 19.116], [-18.433, 7.862, 19.106], [-17.567, 5.411, 19.139], [-8.961, 8.361, 19.089], [-20.144, 5.91, 19.12], [-10.4, 7.867, 21.365], [-9.54, 5.411, 21.365], [-8.68, 9.832, 21.365], [-12.979, 8.358, 21.365], [-12.12, 5.902, 21.365], [-11.26, 10.323, 21.365], [-15.559, 8.849, 21.365], [-14.699, 6.393, 21.365], [-13.839, 10.814, 21.365], [-18.138, 9.34, 21.365], [-17.278, 6.884, 21.365], [-16.419, 4.429, 21.365], [-19.858, 7.376, 21.365], [-18.998, 4.92, 21.365], [-11.546, 8.849, 23.521], [-10.686, 6.393, 23.521], [-9.827, 10.814, 23.521], [-14.126, 9.34, 23.521], [-13.266, 6.884, 23.521], [-12.406, 4.429, 23.521], [-16.705, 9.832, 23.521], [-15.846, 7.376, 23.521], [-14.986, 4.92, 23.521], [-19.285, 10.323, 23.521], [-18.425, 7.867, 23.521], [-17.565, 5.411, 23.521], [-8.967, 8.358, 23.521], [-20.145, 5.902, 23.521]]}, "structure_relaxed_by_DFT": {"cell_angstrom": [[0.0, 6.876, 0.0], [-12.038, 0.0, 0.0], [0.0, 0.0, 29.021]], "elements": ["O", "O", "O", "O", "P", "P", "O", "O", "O", "O", "O", "O", "Y", "Y", "Y", "Y", "P", "P", "O", "O", "O", "O", "O", "O", "O", "O", "O", "O", "P", "P", "O", "O", "O", "O", "O", "O", "Y", "Y", "Y", "Y", "P", "P", "O", "O", "O", "O", "O", "O", "O", "O", "O", "O", "P", "P", "O", "O", "O", "O", "O", "O", "Y", "Y", "Y", "Y", "P", "P", "O", "O", "O", "O", "O", "O", "Os", "Os", "Os", "Os", "Os", "Os", "Os", "Os", "Os", "Os", "Os", "Os", "Os", "Os", "Os", "Os", "Os", "Os", "Os", "Os", "Os", "Os", "Os", "Os", "Os", "Os", "Os", "Os", "Os", "Os", "Os", "Os", "Os", "Os", "Os", "Os", "Os", "Os", "Os", "Os", "Os", "Os", "Os", "Os", "Os", "Os", "Os", "Os", "Os", "Os", "Os", "Os", "Os", "Os", "Os", "Os"], "positions_angstrom": [[-2.498, 3.437, 5.5], [-8.517, 3.437, 5.5], [-2.018, 6.876, 5.5], [-8.037, 6.876, 5.5], [-1.488, 3.439, 6.621], [-7.507, 3.439, 6.621], [-4.031, 1.187, 6.608], [-10.05, 1.187, 6.608], [-0.482, 2.251, 6.607], [-6.501, 2.251, 6.607], [-0.484, 4.627, 6.606], [-6.502, 4.627, 6.606], [-4.421, 3.438, 6.745], [-10.44, 3.438, 6.745], [-6.113, 0.0, 6.743], [-0.094, 0.0, 6.743], [-3.027, 6.876, 6.622], [-9.046, 6.876, 6.622], [-4.032, 5.688, 6.609], [-10.051, 5.688, 6.609], [-2.133, 0.0, 7.91], [-8.152, 0.0, 7.91], [-2.38, 3.438, 7.911], [-8.399, 3.438, 7.911], [-5.48, 6.876, 8.936], [-11.499, 6.876, 8.936], [-5.053, 3.439, 8.935], [-11.072, 3.439, 8.935], [-4.514, 0.0, 10.14], [-10.533, 0.0, 10.14], [-0.959, 4.644, 10.14], [-6.978, 4.644, 10.14], [-3.556, 5.671, 10.14], [-9.574, 5.671, 10.14], [-3.556, 1.206, 10.14], [-9.574, 1.206, 10.14], [-1.505, 0.0, 10.14], [-7.524, 0.0, 10.14], [-3.009, 3.438, 10.14], [-9.028, 3.438, 10.14], [-6.019, 3.438, 10.14], [0.0, 3.438, 10.14], [-0.959, 2.233, 10.14], [-6.978, 2.233, 10.14], [-5.06, 3.448, 11.353], [-11.068, 3.425, 11.343], [-5.482, 6.89, 11.343], [-11.491, 6.867, 11.354], [-2.462, 3.423, 12.365], [-8.46, 3.445, 12.361], [-2.048, 6.895, 12.366], [-8.087, 6.875, 12.36], [-1.437, 3.487, 13.51], [-7.496, 3.396, 13.558], [-3.977, 1.196, 13.575], [-10.066, 1.2, 13.512], [-0.53, 2.247, 13.574], [-6.48, 2.243, 13.51], [-0.446, 4.657, 13.404], [-6.592, 4.636, 13.654], [-4.468, 3.444, 13.619], [-10.494, 3.439, 13.602], [-6.051, 6.881, 13.6], [-0.04, 6.875, 13.622], [-3.07, 6.833, 13.512], [-9.048, 6.925, 13.56], [-4.061, 5.663, 13.408], [-9.951, 5.684, 13.658], [-2.16, -0.195, 14.739], [-8.045, 0.21, 14.716], [-2.344, 3.644, 14.738], [-8.497, 3.238, 14.717], [-10.439, 7.873, 16.935], [-9.57, 5.41, 16.962], [-8.676, 9.853, 16.877], [-12.966, 8.355, 16.962], [-12.1, 5.9, 16.937], [-11.272, 10.328, 16.908], [-15.586, 8.846, 16.967], [-14.698, 6.41, 16.883], [-13.859, 10.79, 16.88], [-18.113, 9.334, 16.933], [-17.292, 6.879, 16.91], [-16.455, 4.43, 16.943], [-19.881, 7.351, 16.876], [-18.983, 4.916, 16.961], [-11.554, 8.842, 19.084], [-10.701, 6.388, 19.07], [-9.842, 10.805, 19.059], [-14.132, 9.336, 19.079], [-13.275, 6.877, 19.073], [-12.416, 4.419, 19.086], [-16.718, 9.827, 19.067], [-15.86, 7.366, 19.074], [-14.994, 4.917, 19.062], [-19.296, 10.314, 19.074], [-18.435, 7.856, 19.072], [-17.574, 5.405, 19.092], [-8.974, 8.356, 19.052], [-20.15, 5.897, 19.07], [-10.406, 7.863, 21.279], [-9.546, 5.408, 21.279], [-8.687, 9.828, 21.279], [-12.986, 8.355, 21.279], [-12.126, 5.899, 21.279], [-11.266, 10.319, 21.279], [-15.565, 8.846, 21.279], [-14.706, 6.39, 21.279], [-13.846, 10.81, 21.279], [-18.145, 9.337, 21.279], [-17.285, 6.881, 21.279], [-16.425, 4.425, 21.279], [-19.864, 7.372, 21.279], [-19.005, 4.916, 21.279], [-11.553, 8.846, 23.435], [-10.693, 6.39, 23.435], [-9.833, 10.81, 23.435], [-14.132, 9.337, 23.435], [-13.272, 6.881, 23.435], [-12.413, 4.425, 23.435], [-16.712, 9.828, 23.435], [-15.852, 7.372, 23.435], [-14.992, 4.916, 23.435], [-19.291, 10.319, 23.435], [-18.432, 7.863, 23.435], [-17.572, 5.408, 23.435], [-8.973, 8.355, 23.435], [-20.151, 5.899, 23.435]]}, "run_times": ["search of a film's placings with PET-MAD (128 atoms): 105 s on 16 vCPUs (AMD EPYC).", "r²SCAN+rVV10 relaxation of a slab, 5 runs (56 to 128 atoms): 30 to 216 s each on 16 vCPUs (AMD EPYC, Intel Xeon).", "r²SCAN+rVV10 levels of a slab (128 atoms): 98 s on 16 vCPUs (Intel Xeon)."]}